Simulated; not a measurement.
{"formula": "Sr2Cu6ZnAl", "space_group": "C2/m", "property": "relaxed structure and formation energy", "method": {"name": "r²SCAN", "program": "dft", "known_error": "On alloys and other crystals with few anions or none in our tests, it missed measured formation enthalpies by 0.05 eV per atom and volumes by 1.5% on average. Its competing phases and elements may have used any of our builds. Put on one zero, their energies agreed within 0.13 meV per atom in nine of ten, but about one magnetic run in fifty ended in another state."}, "notes": ["A learned potential took the relaxation's first steps, and DFT finished it. No distortion of lower symmetry was looked for, except any that an order of spins or orbitals brings, so the crystal may be unstable against one.", "The hull is built from a list of measured and predicted phases of these elements, in the same method. Most of those were relaxed by a learned potential and then loosely by DFT, which in a few left the potential's cell as it was.", "In our tests the cohesive energies of 22 transition metals missed by 0.4 eV per atom on average, and a compound carries its elements' errors in proportion.", "The states at the Fermi level are averaged over about 0.1 eV.", "A label such as Cu1 counts that element's sites, in the structure's order.", "The formation energy is relative to fcc Sr (ferromagnetic in r²SCAN, unlike the real metal; the moments lower that metal by about 8 meV per Sr atom), fcc Cu, hcp Zn and fcc Al.", "Our list of phases has no other structure of this formula, so none was compared."], "structure": {"cell": {"a": 12.252, "b": 5.098, "c": 8.271, "beta": 132.51}, "sites": [["Sr", "4i", 0.2542, 0, 0.8148], ["Cu", "4i", 0.2499, 0, 0.4102], ["Cu", "8j", 0.0363, 0.247, 0.2885], ["Zn", "2a", 0, 0, 0], ["Al", "2d", 0, 0.5, 0.5]], "relaxed_in": "r²SCAN", "before_relaxation": {"source": "a calculated one from the Alexandria database", "space_group": "C2/m", "cell": {"a": 12.228, "b": 5.202, "c": 8.348, "beta": 132.32}, "sites": [["Sr", "4i", 0.2535, 0, 0.8113], ["Cu", "4i", 0.2506, 0, 0.4101], ["Cu", "8j", 0.0333, 0.2478, 0.2856], ["Zn", "2a", 0, 0, 0], ["Al", "2d", 0, 0.5, 0.5]]}}, "values": {"formation_energy_eV_per_atom": -0.098, "energy_above_hull_meV_per_atom": 73, "cohesive_energy_eV_per_atom": 3.3, "band_gap_eV": 0.0, "states_at_fermi_level_per_eV_per_atom": 0.39, "unenhanced_sommerfeld_coefficient_mJ_per_K2_per_mol_of_atoms": 0.93, "density_g_per_cm3": 5.66, "volume_Å3_per_atom": 19.04, "magnetic_order": "none", "dimensions_of_bonding": 3, "is_polar": false, "nearest_neighbours_Å": {"Cu–Cu": 2.43, "Cu–Al": 2.44, "Cu–Zn": 2.46, "Sr–Cu": 3.14}, "neighbours": {"Sr": "11 Cu at 3.14 to 3.46 Å, 2 Zn at 3.42 Å, 2 Al at 3.47 Å and 2 Sr at 4.04 Å", "Cu1": "6 Cu (4 at 2.43 and 2 at 2.95 Å), 1 Zn at 2.62 Å, 1 Al at 2.62 Å and 3 Sr (2 at 3.14 and 1 at 3.31 Å)", "Cu2": "4 Cu (2 at 2.43, 1 at 2.52 and 1 at 2.58 Å), 1 Al at 2.44 Å, 1 Zn at 2.46 Å and 4 Sr (1 at 3.26, 1 at 3.30 and 2 at 3.46 Å)", "Zn": "6 Cu (4 at 2.46 and 2 at 2.62 Å) and 4 Sr at 3.42 Å", "Al": "6 Cu (4 at 2.44 and 2 at 2.62 Å) and 4 Sr at 3.47 Å"}, "lowest_mixture_of_other_formulas": [{"formula": "SrCu2Zn", "space_group": "R-3m", "share_of_atoms": 0.4, "formation_energy_eV_per_atom": -0.161, "structure_is_from": "OQMD"}, {"formula": "SrCu2Al", "space_group": "R-3m", "share_of_atoms": 0.32, "formation_energy_eV_per_atom": -0.258, "structure_is_by_analogy": true}, {"formula": "SrCu13", "space_group": "Fm-3c", "share_of_atoms": 0.21, "formation_energy_eV_per_atom": -0.031, "structure_is_by_analogy": true}, {"formula": "SrCu9Al4", "space_group": "I4/mcm", "share_of_atoms": 0.07, "formation_energy_eV_per_atom": -0.254, "structure_is_from": "Alexandria"}], "energy_above_that_mixture_meV_per_atom": 73}, "notes_on_the_results": {"notes": ["No lower state came from starting with parallel spins."]}, "run_times": {"relaxation_and_ground_state": ["The learned potential PET-MAD, first guess at the structure, which DFT may not use (10 atoms): 20 s on 4 vCPUs (Intel Xeon).", "r²SCAN single point, 2 runs (10 atoms): 14 s (180 k-points, light settings) and 25 s (45 k-points, spin-polarised) on 4 vCPUs (Intel Xeon).", "r²SCAN single point, 3 runs (10 atoms): from 7 s (180 k-points, spin-polarised, light settings) to 18 s (480 k-points) on 16 vCPUs, summing to 35 s.", "r²SCAN relaxation (10 atoms, 240 k-points, 5 steps): 9 s on 16 vCPUs (AMD EPYC).", "r²SCAN single point with band energies (10 atoms, 256 k-points, bands at 339 k-points): 23 s on 16 vCPUs (Intel Xeon).", "Together these used 22 vCPU-minutes."]}}